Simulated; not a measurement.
{"formula": "CeMn2Ge4O12", "space_group": "P4/nbm", "property": "refractive index and optical absorption", "method": {"name": "r²SCAN+U by independent particles, moved to HSE06's gap, without excitons, local fields, phonons or spin–orbit coupling", "program": "dft", "known_error": "We have no test on magnets, and in our tests on 54 other crystals with direct gaps over 1.2 eV, it missed the refractive index measured below the gap by 3% on average."}, "notes": ["The onsets share the error of HSE06's gap. In our tests on eight chalcogenides of divalent manganese, HSE06 missed the measured gap by 0.3 eV on average, and was about 1 eV too narrow in the one oxide.", "The remaining notes are on the crystal's structure and ground state.", "In our tests on oxides of divalent Mn or Ni, the gap in r²SCAN with a U was mostly too narrow, by up to 1.8 eV.", "r²SCAN+U can choose the wrong magnetic order, or give one to a crystal that really has none."], "caution": "Some of these results are doubtful; see the notes after them.", "structure": {"origin_choice": 2, "cell": {"a": 9.876, "c": 4.912}, "sites": [["Ce", "2a", 0.25, 0.25, 0], ["Mn", "4e", 0, 0, 0], ["Ge", "8l", 0.5245, 0.25, 0.5], ["O", "8m", 0.1303, 0.8697, 0.3279], ["O", "16n", 0.0633, 0.1658, 0.2451]], "relaxed_in": "r²SCAN+U (U = 1 eV on Ce and 1.7 eV on Mn)", "starting_structure": "a calculated one from the Materials Project"}, "values": {"refractive_index_at_long_wavelengths": 1.96, "electronic_permittivity": 3.84, "refractive_index_at_589_nm": 1.67, "refractive_index_at_589_nm_by_polarisation": {"across c": 1.69, "along c": 1.64}, "birefringence_at_long_wavelengths": 0.025, "birefringence_at_589_nm": 0.046, "abbe_number": null, "onset_of_direct_absorption_at_1_per_μm_eV": 1.75, "onset_above_band_gap_eV": 0.0, "onset_of_direct_absorption_at_10_per_μm_eV": 1.8, "direct_absorption_at_589_nm_per_μm": 0.68, "efficiency_of_an_ideal_solar_cell_0.5_μm_thick_by_direct_absorption_percent": 15.8}, "ground_state": {"method": "r²SCAN+U", "program": "dft", "energy_above_hull_meV_per_atom": 0, "magnetic_order": "antiferromagnetic"}, "notes_on_the_results": {"notes": ["Every transition is moved up by 1.12 eV, which makes the least direct gap 1.75 eV, as in HSE06. That is also its band gap.", "The transition across r²SCAN+U's least direct gap is weak: its Kane energy 2|p|²/m is 0.01 eV, as a mean over polarisations (0.02 across c and 0.00 along c). Several states lie at each end, and the Kane energy is summed over those at one end. No transition at that point up to 3.0 eV higher has a mean Kane energy of 1 eV. But absorption is strong just above that gap, so the transition across the least direct gap doesn't describe the edge.", "The polarisations' onsets lie close together: their spread, from where one reaches 1 per μm to where all do, is 0.05 eV.", "Up to 9 eV, the mean ε₂, smoothed by 0.1 eV, has 5 peaks, of which the lowest in energy and the most prominent are 1.6 at 1.9 eV, 1.2 at 4.6 eV, 1.7 at 7.0 eV and 2.6 at 8.7 eV.", "Light of 589 nm lies above the direct gap, so the index there is the real part of a complex one, which we haven't tested and which can change fast with the wavelength. The mean index rises by 0.0503 from 656 to 486 nm, for an Abbe number of 13.7, which doesn't count, since the crystal absorbs at or near those wavelengths.", "Sunlight (AM1.5G) offers 21.2 mA/cm² above the band gap of 1.75 eV, of which a film 500 nm thick on a mirror, with no reflection at its front, absorbs 12.0. With only the radiative loss of a perfect absorber with that gap, a film's efficiency would be 15.8%. That is as uncertain as the absorption near the edge.", "The shift exceeds the gap that it corrects, so the strength of the absorption near the edge is uncertain. Where that absorption is strong, the index is uncertain too, even at long wavelengths. In a magnet one shift for all transitions is crude, and those within an ion's own shell, which colour many such crystals, are missing. r²SCAN+U misplaces the f levels of Ce, so the transitions from or to them are unreliable."]}, "run_times": {"this_property": ["HSE06 single point with band energies (76 atoms, 4 k-points, bands at 1 k-point, spin-polarised): 12 min on 32 vCPUs (AMD EPYC).", "r²SCAN+U single point with independent-particle optics (76 atoms, 54 k-points, 299 empty bands, k·p interpolation between the k-points, spin-polarised): 71 min on 32 vCPUs (AMD EPYC).", "r²SCAN+U single point with independent-particle optics (76 atoms, 54 k-points, 1 k-point for the optics, 182 empty bands, spin-polarised): 2.5 min on 16 vCPUs (AMD EPYC).", "Together these used 45 vCPU-hours."]}}